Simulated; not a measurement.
{"formula": "RaPb3Se4", "space_group": "Cmmm", "property": "spin–orbit splittings at the band edges", "method": {"name": "r²SCAN with spin–orbit coupling", "program": "dft", "known_error": "In our tests on 11 semiconductors with no atom heavier than tellurium, r²SCAN's split-off energies were typically 5% under the measured ones (in Carrier and Wei, arXiv:cond-mat/0403409), while its gaps are usually too narrow, and its spin splittings have had only one test against measurement (Sakano et al., arXiv:1205.3005)."}, "notes": ["The bands, and so the gap, were made self-consistent with spin–orbit coupling, with no atom moved.", "The crystal has an inversion, which with time reversal keeps every level twofold, so no band's spins are split.", "Coordinates of k are in the reciprocal axes of the conventional cell.", "The remaining notes are on the crystal's structure and ground state.", "Nearly all the compounds of Ra from which the hull is built are copies of like elements' compounds, so a missing competing phase is likelier than usual.", "The ground state's two gaps alone don't show whether spin–orbit coupling has inverted the bands.", "Without spin–orbit coupling, the gap in r²SCAN+rVV10 of a compound of Pb, Bi or Po can be far wider than the real one, as it is in PbTe and Bi₂Te₃.", "With spin–orbit coupling a gap in r²SCAN+rVV10 is usually too narrow, unless the bands are inverted, so it needn't be nearer the real one than the gap without."], "caution": "Some of these results are doubtful; see the notes after them.", "values": {"r²SCAN_gap_without_the_coupling_eV": 1.13, "r²SCAN_gap_with_the_coupling_eV": 0.41, "valence_top_at": "Γ", "conduction_bottom_at": "zone-boundary point k = (0, 1, 0.5)", "valence_spin_splitting_meV": 0, "valence_spin_splitting_coefficient_α_eV_Å": 0, "conduction_spin_splitting_meV": 0, "conduction_spin_splitting_coefficient_α_eV_Å": 0}, "structure": {"cell": {"a": 8.944, "b": 12.615, "c": 4.463}, "sites": [["Ra", "2a", 0, 0, 0], ["Pb", "2b", 0.5, 0, 0], ["Pb", "4f", 0.25, 0.25, 0.5], ["Se", "4h", 0.2654, 0, 0.5], ["Se", "4i", 0, 0.2576, 0]], "relaxed_in": "r²SCAN+rVV10", "starting_structure": "a guess, made by putting other elements into another crystal's structure, with its cell estimated from like compounds, by learned potentials and a fit to DFT's volumes"}, "ground_state": {"method": "r²SCAN+rVV10", "program": "dft", "energy_above_hull_meV_per_atom": 35, "magnetic_order": "none"}, "notes_on_the_results": {"notes": ["In so narrow a gap the coupling may have inverted the bands, which this calculation doesn't check.", "Without the coupling, the conduction edge at Γ has three levels within 1.07 eV. With it, the second pair of levels there lies 1.10 eV higher than the first, and the third 1.97 eV higher. The closest fit to one threefold level has a split-off energy of 1.34 eV. That doesn't count as a value, since levels so far apart may be unrelated, and fit by chance.", "Without the coupling, the valence edge isn't a threefold level that lies clear of the other bands, so it gets no split-off energy."]}, "run_times": {"this_property": ["r²SCAN single point, 2 runs (8 atoms): 21 s (45 k-points) and 42 s (144 k-points) on 4 vCPUs (Intel Xeon).", "r²SCAN single point with band energies, 2 runs (8 atoms, 45 k-points): 29 s (bands at 63 k-points) and 31 s (bands at 22 k-points) on 4 vCPUs (Intel Xeon).", "r²SCAN+SOC single point with band energies (8 atoms, 45 k-points, with a search for the band edges over many further k-points): 86 s on 16 vCPUs (AMD EPYC).", "Together these used 31 vCPU-minutes."]}}